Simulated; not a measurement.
{"property": "core-level binding energies and their shifts (XPS)", "surface": "bare TiN(100)", "species": "What this step leaves on the surface.", "step": "Dissociative adsorption, on bare TiN(100): B₂H₆ dissociates at its B–H bond", "equation": "B₂H₆ → H* + B₂H₅*", "notation": "A star marks what is bound to the surface.", "molecules": ["B₂H₆, diborane"], "series": ["Core levels after a step on several surfaces: B₂H₆ dissociates at its B–H bond, changing the surface"], "slab": "The slab was cut from the bulk crystal, with 4 atomic layers. The lowest 2 are held at the bulk's places. Here its cell has 52 Ti, 52 N, 2 B and 6 H in all, on 1.16 nm², which makes 0.86 of the added species per nm².", "definition": "A binding energy is the energy that takes one electron out of that atom's core shell, with the other electrons relaxed and the nuclei held, as in the main line of an X-ray photoelectron spectrum (XPS). It counts from the Fermi level. For a shift from a gas, the clean face's work function is added. A shift is this line less the other, so that a positive one is a higher binding energy. Its initial-state part is the change in the depth of the shell's Kohn–Sham level without a hole, and its final-state part is the rest, which is negative where the hole is better screened. Satellites, multiplets and vibrations are left out.", "method": "Plane-wave PAW DFT in VASP 6.6.1, in r²SCAN, RPBE and PBEsol, all on that one structure, with a cutoff of 450 eV, real-space projectors, Gaussian smearing of 0.15 eV, a Γ-centred 3×3 mesh, and the Coulomb kernel cut off across the vacuum. The PAW files are Ti_sv, N_GW, B and H. Each energy is the difference of two self-consistent total energies, with and without the hole (ΔSCF). The hole is spherical and has no spin, and the rest of the core is frozen. The runs have no spin. The electron goes to the Fermi level. Our own classical correction, for a charge and its mirror image with the calculated dipole, takes out the repulsion of the hole's periodic images. Charges are Bader's, from critic2, and count the hole's own. They're only a rough guide to a shift, since a hole makes its atom's basin swell, and the border between two atoms of one element moves easily. So a species' gain of Bader electrons overstates what the hole draws from the slab, most of all where its atom is bonded to the surface. A bond here is a distance within about 0.4 Å of the sum of two covalent radii.", "scale": "The calculation gives only differences, so each functional is made to match one measured line of each element, which no shift depends on: B 1s at 199.98 eV in BCl3 gas (as given by Beach, 1985); Ti 2p3/2 at 453.8 eV from the Fermi level in titanium (as given by the X-Ray Data Booklet); N 1s at 405.52 eV in NH3 gas (as given by Jana and Herbert, 2023).", "known_errors": "Our lab check was on faces of metals, clean and with atoms or small molecules. r²SCAN missed 19 measured shifts of the substrate's own top atoms by 0.07 eV on average, or 20% of their mean size (RPBE by 0.06 eV and PBEsol by 0.06 eV), and by 0.1 at most, and had the right sign in 15 of the 15 of 0.2 eV or more. It missed 34 binding energies by 0.20 eV on average, or 0.05% (RPBE by 0.26 eV and PBEsol by 0.27 eV), and by 0.7 at most. In a change of those from one species or surface to another it missed by 0.29 eV, or 23% of the changes' mean size. That met our own marks. It had no case like this one, with such a species on this sort of substrate, so these values' errors may be larger. The scale of Ti is set in a metallic crystal, and carries over to other materials less well. On such scales r²SCAN's binding energies of gases were off from measurements by -0.1 to +0.1 eV for Sn, -1.2 to -0.3 eV for Ti, -1.1 to -0.3 eV for Cr, +0.3 to +0.4 eV for Fe and +0.2 to +0.9 eV for Co (at most 0.3%), and no other element was tested. A distance between such a line and another element's has that error too, and shifts between like compounds should be surer. On the molecules by which we chose the PAW files, r²SCAN's shifts differed on average from those of all-electron PySCF, whose whole core relaxes, by 0.10 eV for B (3%; 5 molecules; 0.12 eV in the final-state part alone), 0.09 eV for Ti (3%; 3 molecules; 0.10 eV in the final-state part alone) and 0.04 eV for N (1%; 8 molecules; 0.02 eV in the final-state part alone). In tests on Al, Cu or Ru, a line moved by 0.02 eV on average and 0.07 at most with the holes twice as far apart, at the same coverage (6 holes, in PBEsol); by 0.01 eV on average and 0.02 at most with a finer k-mesh (6 holes, in PBEsol); by 0.04 eV on average and 0.14 at most with a cutoff of 600 eV and exact projectors (6 holes, in r²SCAN). At the top of a tall species the holes' distance moved one by 0.11 eV. No thicker slab of a metal was tested. No shift of a surface species from a free molecule was checked against measurements, and such a one also has the error of the face's vacuum level. The lines are for this coverage, and include the field of the species in the other cells. In three PBEsol tests outside metals, a quarter of the coverage moved a line by 0.14 to 0.37 eV, or 14 to 27% of the species' change to the vacuum level. A line also depends on its structure: bonds 0.02 Å shorter moved one molecule's Hf 4f by 0.22 eV.", "substrate": {"about": "Its own lines are of a hole in a supercell of 128 atoms of the bulk crystal, at the slab's calculated lattice. The scales' crystals have lattices of their own, so even a pure metal's line can differ a little from the one that sets its scale.", "binding_energy_eV": {"Ti 2p3/2": {"r²SCAN": 454.73, "RPBE": 454.75, "PBEsol": 454.76}, "N 1s": {"r²SCAN": 397.22, "RPBE": 397.22, "PBEsol": 397.43}}, "clean_face's_work_function_eV": {"r²SCAN": 2.71, "RPBE": 2.63, "PBEsol": 2.91}, "work_function_with_the_species_in_r²SCAN_eV": 3.68}, "lines": [{"line": "B 1s", "atom": "B1", "which_is": "B in B2H5, bonded to 3 H and B, and to Ti of the surface", "atoms_like_it_with_itself": 1, "bond_lengths_ang": {"H": [1.2, 1.35, 1.36], "B": [1.76], "surface Ti": [2.31]}, "height_over_the_clean_face's_outermost_heavy_atom_ang": 2.3, "binding_energy_eV": {"r²SCAN": 188.89, "RPBE": 189.22, "PBEsol": 189.13}, "shifts": [{"from": "free B2H6's B bonded to 4 H and B", "eV": {"r²SCAN": -5.2, "RPBE": -5.26, "PBEsol": -4.97}, "initial-state_part_in_r²SCAN_eV": -1.62, "final-state_part_in_r²SCAN_eV": -3.58}], "in_r²SCAN": {"bader_charge_without_and_with_the_hole_e": [0.9, -0.43], "species'_gain_of_bader_electrons_with_the_hole": 0.95, "correction_for_the_hole's_images_already_included_eV": -0.01}}, {"line": "B 1s", "atom": "B2", "which_is": "B in B2H5, bonded to 4 H and B", "atoms_like_it_with_itself": 1, "bond_lengths_ang": {"H": [1.19, 1.22, 1.28, 1.29], "B": [1.76]}, "height_over_the_clean_face's_outermost_heavy_atom_ang": 2.9, "binding_energy_eV": {"r²SCAN": 189.84, "RPBE": 190.08, "PBEsol": 189.88}, "shifts": [{"from": "free B2H6's B bonded to 4 H and B", "eV": {"r²SCAN": -4.25, "RPBE": -4.4, "PBEsol": -4.22}, "initial-state_part_in_r²SCAN_eV": -1.0, "final-state_part_in_r²SCAN_eV": -3.25}], "in_r²SCAN": {"bader_charge_without_and_with_the_hole_e": [1.81, -0.19], "species'_gain_of_bader_electrons_with_the_hole": 0.79, "correction_for_the_hole's_images_already_included_eV": -0.02}}, {"line": "Ti 2p3/2", "atom": "Ti3", "which_is": "surface Ti bonded to 5 N, and to B of the species", "atoms_like_it_with_itself": 1, "bond_lengths_ang": {"N": [2.11, 2.11, 2.14, 2.15, 2.21], "species B": [2.31]}, "height_over_the_clean_face's_outermost_heavy_atom_ang": 0.1, "binding_energy_eV": {"r²SCAN": 454.85, "RPBE": 454.79, "PBEsol": 454.75}, "shifts": [{"from": "the substrate's own line", "eV": {"r²SCAN": 0.12, "RPBE": 0.03, "PBEsol": -0.01}, "initial-state_part_in_r²SCAN_eV": 0.01, "final-state_part_in_r²SCAN_eV": 0.11}], "in_r²SCAN": {"bader_charge_without_and_with_the_hole_e": [1.83, 1.44], "correction_for_the_hole's_images_already_included_eV": 0.0}}, {"line": "Ti 2p3/2", "atom": "Ti4", "which_is": "surface Ti bonded to H and 5 N", "atoms_like_it_with_itself": 2, "bond_lengths_ang": {"H": [1.76], "N": [2.12, 2.12, 2.13, 2.13, 2.23]}, "height_over_the_clean_face's_outermost_heavy_atom_ang": 0.1, "binding_energy_eV": {"r²SCAN": 455.01, "RPBE": 454.94, "PBEsol": 454.89}, "shifts": [{"from": "the substrate's own line", "eV": {"r²SCAN": 0.28, "RPBE": 0.19, "PBEsol": 0.13}, "initial-state_part_in_r²SCAN_eV": 0.21, "final-state_part_in_r²SCAN_eV": 0.07}], "in_r²SCAN": {"bader_charge_without_and_with_the_hole_e": [1.89, 1.5], "correction_for_the_hole's_images_already_included_eV": 0.0}}], "agreement_of_the_functionals": {"shifts_whose_sign_they_agree_on": 3, "shifts_whose_sign_they_disagree_on": 0, "other_shifts_within_0.1_eV_of_zero_in_one_or_more": 1, "their_mean_span": "0.19 eV, or 8% of the shifts' mean size"}, "clean_face's_top_atoms'_binding_energies_in_r²SCAN_eV": ["Ti bonded to 5 N, 0.2 Å deep: 454.80", "Ti bonded to 6 N, 2.2 Å deep: 454.55"], "structure": {"about": "In Å, with z along the outward normal. The atoms with lines are numbered, and the rest of the species and the slab's nearest atoms follow.", "cell_ang": [[10.77, 0.0, 0.0], [0.0, 10.77, 0.0], [0.0, 0.0, 21.0]], "atoms": ["B1 0.00 0.00 0.00", "B2 1.41 -0.91 0.53", "Ti3 -0.33 0.17 -2.28", "Ti4 1.35 2.66 -2.27", "H 0.20 -1.30 0.36", "H -0.63 0.46 0.91", "H 1.78 -1.07 1.65", "H 1.28 0.34 0.25", "H 2.13 -1.44 -0.31", "H 1.42 2.68 -0.51", "N -2.39 -0.24 -2.36", "N -0.73 2.25 -2.37", "N 0.93 4.74 -2.38", "N 1.78 0.59 -2.40", "N 3.44 3.07 -2.38", "Ti 2.17 -1.49 -2.44", "N 0.10 -1.92 -2.39", "N -0.30 0.17 -4.49", "N 1.35 2.65 -4.50", "N 4.26 -1.07 -2.35", "Ti -2.80 1.83 -2.49", "N 2.59 7.20 -2.35", "Ti -1.13 4.31 -2.49", "Ti -1.96 -2.31 -2.50", "Ti 3.00 5.14 -2.49", "Ti 3.84 1.00 -2.49", "Ti -2.35 -0.23 -4.51", "Ti -0.69 2.22 -4.50", "Ti 0.94 4.69 -4.51", "Ti 0.11 -1.86 -4.50", "Ti 1.73 0.60 -4.49", "Ti 3.39 3.06 -4.51"]}, "run_times": ["the ground state of a slab in VASP, in PBEsol and then RPBE and then r²SCAN (112 atoms): 1,907 s on 16 vCPUs (Intel Xeon).", "a core hole of a slab in VASP, in PBEsol and then RPBE and then r²SCAN, 4 runs (112 atoms): 2,072 to 3,084 s each on 16 vCPUs (Intel Xeon)."]}